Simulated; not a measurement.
{"material": "amorphous Sn₀.₉Mg₀.₁O₁.₉ on GaN", "family": "amorphous insulators on GaN and silicon carbide", "design": {"channel": "GaN", "host": "Sn", "guest": "Mg", "share": 0.1, "nitrogen": 0}, "what": "one periodic stack of amorphous Sn₀.₉Mg₀.₁O₁.₉ and GaN(0001), with two interfaces", "formula": "Ga120Mg4Sn36H18N120O85", "method": "Quenched from the melt with the learned potential PET-MAD, and partly relaxed in r²SCAN with the channel's inner planes held. The barriers use this stack's line-up, HSE06 edges for the channel, and dielectric-dependent PBE0 edges for the vibrating glass. The channel is two mirrored halves, whose backs are capped with hydrogen and face each other across a gap.", "check_against_measurements": {"summary": "Barriers for holes were compared with 18 photoemission values from three groups, mostly of simple oxides on GaN. A change of insulator within one group's values was 0.63 eV off, against 1.03 eV for predicting no change, but among the metal oxides alone it was hardly better than predicting no change. Barriers for electrons failed the same check (1.6 eV off, no better than no change), and oxynitrides, the interface's own dipole and the other properties are unchecked.", "properties": {"barrier for holes": {"bar": "missed, with an error in a change of 0.63 eV, where 0.5 was allowed and predicting no change gives 1.03", "least_change_taken_as_resolved": "0.65 eV"}}, "failed": {"barrier for electrons": "an error in a change of 1.63 eV, against a bar of 0.50 and 1.60 for predicting no change"}}, "known_limit": "Against 12 measured cases on GaN and SiC, ten of this method's conduction edges were within about 0.8 eV, as often high as low. MgO's was about 3 eV too low, and that of an oxide of Al and Ti 1.5 eV too high. So a change in the barrier for electrons between insulators was no better than predicting none.", "caveats": ["By our own rule, a cell is partly crystallised if its cations' strongest Bragg peak is over half a perfect crystal's. Glassy ones have 0.15 to 0.4 of it, and some lie between.", "The hybrid's gaps of these glasses can miss those of real films by about 2 eV either way. Silica's is 9.9 eV against a measured 8.9 (Afanas'ev and Stesmans, 2000), and MgO's barriers on GaN are 2.3 eV for holes and 0.1 for electrons, against a measured 1.2 and 2.8 (Supardan and colleagues, 2019)."], "quench_ps": 14.1, "partly_crystallised": false, "strongest_bragg_peak_of_the_cations": 0.322, "barriers_ev": {"electrons": -1.064, "holes": 1.079}, "r2scan_gap_at_one_k_point_ev": 1.542, "largest_force_left_ev_angstrom": 0.12, "structure_from_learned_potential": {"lattice_angstrom": [[9.567, 5.524, 0.0], [-9.567, 5.524, 0.0], [0.0, 0.0, 46.578]], "sites_fractional": [["Ga", 0.9973, 0.5057, 0.6033], ["Ga", 0.1659, 0.8361, 0.6026], ["Ga", 0.9974, 0.0031, 0.6013], ["Ga", 0.1649, 0.3355, 0.6013], ["Ga", 0.3291, 0.6684, 0.6024], ["Ga", 0.3305, 0.1689, 0.6016], ["Ga", 0.4989, 0.5035, 0.6021], ["Ga", 0.6636, 0.8333, 0.6016], ["Ga", 0.4987, 0.0064, 0.6033], ["Ga", 0.6661, 0.3378, 0.6027], ["Ga", 0.8304, 0.6678, 0.6056], ["Ga", 0.8287, 0.1711, 0.6011], ["N", 0.1657, 0.6705, 0.5882], ["N", 0.3317, 0.0024, 0.5885], ["N", 0.164, 0.1689, 0.5877], ["N", 0.3317, 0.5031, 0.5884], ["N", 0.4969, 0.8368, 0.5897], ["N", 0.4968, 0.336, 0.5889], ["N", 0.6657, 0.6683, 0.5885], ["N", 0.8296, 0.0026, 0.5883], ["N", 0.663, 0.1693, 0.5878], ["N", 0.8314, 0.5053, 0.5886], ["N", 0.998, 0.8352, 0.5898], ["N", 0.9983, 0.337, 0.5892], ["Ga", 0.1664, 0.667, 0.5468], ["Ga", 0.3331, 0.9999, 0.5469], ["Ga", 0.1665, 0.1669, 0.5463], ["Ga", 0.3336, 0.5006, 0.5467], ["Ga", 0.4994, 0.8339, 0.5473], ["Ga", 0.4999, 0.3338, 0.547], ["Ga", 0.6674, 0.6667, 0.547], ["Ga", 0.8327, 0.0002, 0.5466], ["Ga", 0.6658, 0.167, 0.5465], ["Ga", 0.8332, 0.5012, 0.5473], ["Ga", 0.9993, 0.8326, 0.5474], ["Ga", 0.9998, 0.3343, 0.547], ["N", 0.0, 0.5, 0.5329], ["N", 0.1667, 0.8333, 0.5329], ["N", 0.0, 0.0, 0.5329], ["N", 0.1667, 0.3333, 0.5329], ["N", 0.3333, 0.6667, 0.5329], ["N", 0.3333, 0.1667, 0.5329], ["N", 0.5, 0.5, 0.5329], ["N", 0.6667, 0.8333, 0.5329], ["N", 0.5, 0.0, 0.5329], ["N", 0.6667, 0.3333, 0.5329], ["N", 0.8333, 0.6667, 0.5329], ["N", 0.8333, 0.1667, 0.5329], ["Ga", 0.0, 0.5, 0.4909], ["Ga", 0.1667, 0.8333, 0.4909], ["Ga", 0.0, 0.0, 0.4909], ["Ga", 0.1667, 0.3333, 0.4909], ["Ga", 0.3333, 0.6667, 0.4909], ["Ga", 0.3333, 0.1667, 0.4909], ["Ga", 0.5, 0.5, 0.4909], ["Ga", 0.6667, 0.8333, 0.4909], ["Ga", 0.5, 0.0, 0.4909], ["Ga", 0.6667, 0.3333, 0.4909], ["Ga", 0.8333, 0.6667, 0.4909], ["Ga", 0.8333, 0.1667, 0.4909], ["N", 0.1667, 0.6667, 0.4771], ["N", 0.3333, 1.0, 0.4771], ["N", 0.1667, 0.1667, 0.4771], ["N", 0.3333, 0.5, 0.4771], ["N", 0.5, 0.8333, 0.4771], ["N", 0.5, 0.3333, 0.4771], ["N", 0.6667, 0.6667, 0.4771], ["N", 0.8333, 1.0, 0.4771], ["N", 0.6667, 0.1667, 0.4771], ["N", 0.8333, 0.5, 0.4771], ["N", 0.0, 0.8333, 0.4771], ["N", 1.0, 0.3333, 0.4771], ["Ga", 0.1667, 0.6667, 0.4351], ["Ga", 0.3333, 1.0, 0.4351], ["Ga", 0.1667, 0.1667, 0.4351], ["Ga", 0.3333, 0.5, 0.4351], ["Ga", 0.5, 0.8333, 0.4351], ["Ga", 0.5, 0.3333, 0.4351], ["Ga", 0.6667, 0.6667, 0.4351], ["Ga", 0.8333, 1.0, 0.4351], ["Ga", 0.6667, 0.1667, 0.4351], ["Ga", 0.8333, 0.5, 0.4351], ["Ga", 0.0, 0.8333, 0.4351], ["Ga", 1.0, 0.3333, 0.4351], ["N", 0.0, 0.5, 0.4214], ["N", 0.1667, 0.8333, 0.4214], ["N", 0.0, 0.0, 0.4214], ["N", 0.1667, 0.3333, 0.4214], ["N", 0.3333, 0.6667, 0.4214], ["N", 0.3333, 0.1667, 0.4214], ["N", 0.5, 0.5, 0.4214], ["N", 0.6667, 0.8333, 0.4214], ["N", 0.5, 0.0, 0.4214], ["N", 0.6667, 0.3333, 0.4214], ["N", 0.8333, 0.6667, 0.4214], ["N", 0.8333, 0.1667, 0.4214], ["Ga", 0.0, 0.5, 0.3793], ["Ga", 0.1667, 0.8333, 0.3793], ["Ga", 0.0, 0.0, 0.3793], ["Ga", 0.1667, 0.3333, 0.3793], ["Ga", 0.3333, 0.6667, 0.3793], ["Ga", 0.3333, 0.1667, 0.3793], ["Ga", 0.5, 0.5, 0.3793], ["Ga", 0.6667, 0.8333, 0.3793], ["Ga", 0.5, 0.0, 0.3793], ["Ga", 0.6667, 0.3333, 0.3793], ["Ga", 0.8333, 0.6667, 0.3793], ["Ga", 0.8333, 0.1667, 0.3793], ["N", 0.1667, 0.6667, 0.3656], ["N", 0.3333, 1.0, 0.3656], ["N", 0.1667, 0.1667, 0.3656], ["N", 0.3333, 0.5, 0.3656], ["N", 0.5, 0.8333, 0.3656], ["N", 0.5, 0.3333, 0.3656], ["N", 0.6667, 0.6667, 0.3656], ["N", 0.8333, 1.0, 0.3656], ["N", 0.6667, 0.1667, 0.3656], ["N", 0.8333, 0.5, 0.3656], ["N", 0.0, 0.8333, 0.3656], ["N", 1.0, 0.3333, 0.3656], ["H", 0.3333, 1.0, 0.3437], ["H", 0.1667, 0.1667, 0.3437], ["H", 0.3333, 0.5, 0.3437], ["H", 0.5, 0.8333, 0.3437], ["H", 0.6667, 0.6667, 0.3437], ["H", 0.6667, 0.1667, 0.3437], ["H", 0.8333, 0.5, 0.3437], ["H", 0.0, 0.8333, 0.3437], ["H", 1.0, 0.3333, 0.3437], ["Ga", 0.0006, 0.5005, 0.0012], ["Ga", 0.1692, 0.8355, 0.0011], ["Ga", 0.0005, 0.0006, 0.9988], ["Ga", 0.1663, 0.3332, 0.9981], ["Ga", 0.3329, 0.669, 0.9993], ["Ga", 0.3321, 0.1666, 0.9995], ["Ga", 0.5001, 0.5013, 0.0007], ["Ga", 0.6619, 0.8319, 0.9983], ["Ga", 0.5017, 0.0016, 0.0], ["Ga", 0.6683, 0.335, 0.0013], ["Ga", 0.8357, 0.668, 0.0008], ["Ga", 0.8334, 0.1669, 0.0007], ["N", 0.1653, 0.6673, 0.0142], ["N", 0.3344, 0.0028, 0.0138], ["N", 0.1657, 0.1677, 0.0135], ["N", 0.3317, 0.4994, 0.0128], ["N", 0.499, 0.8336, 0.0146], ["N", 0.4991, 0.3324, 0.0137], ["N", 0.6673, 0.6672, 0.0134], ["N", 0.8327, 0.9988, 0.0126], ["N", 0.669, 0.169, 0.0142], ["N", 0.8347, 0.5011, 0.015], ["N", 0.0012, 0.8363, 0.0138], ["N", 0.0025, 0.3342, 0.0137], ["Ga", 0.167, 0.6668, 0.0558], ["Ga", 0.3339, 0.0008, 0.0556], ["Ga", 0.1665, 0.1669, 0.0552], ["Ga", 0.3327, 0.4999, 0.0551], ["Ga", 0.5, 0.8332, 0.0555], ["Ga", 0.4996, 0.3329, 0.0556], ["Ga", 0.6669, 0.6673, 0.0554], ["Ga", 0.833, 0.9992, 0.0549], ["Ga", 0.6669, 0.1667, 0.0558], ["Ga", 0.8337, 0.5003, 0.0562], ["Ga", 0.0002, 0.8342, 0.0556], ["Ga", 0.001, 0.3335, 0.0555], ["N", 0.0, 0.5, 0.0695], ["N", 0.1667, 0.8333, 0.0695], ["N", 0.0, 0.0, 0.0695], ["N", 0.1667, 0.3333, 0.0695], ["N", 0.3333, 0.6667, 0.0695], ["N", 0.3333, 0.1667, 0.0695], ["N", 0.5, 0.5, 0.0695], ["N", 0.6667, 0.8333, 0.0695], ["N", 0.5, 0.0, 0.0695], ["N", 0.6667, 0.3333, 0.0695], ["N", 0.8333, 0.6667, 0.0695], ["N", 0.8333, 0.1667, 0.0695], ["Ga", 0.0, 0.5, 0.1115], ["Ga", 0.1667, 0.8333, 0.1115], ["Ga", 0.0, 0.0, 0.1115], ["Ga", 0.1667, 0.3333, 0.1115], ["Ga", 0.3333, 0.6667, 0.1115], ["Ga", 0.3333, 0.1667, 0.1115], ["Ga", 0.5, 0.5, 0.1115], ["Ga", 0.6667, 0.8333, 0.1115], ["Ga", 0.5, 0.0, 0.1115], ["Ga", 0.6667, 0.3333, 0.1115], ["Ga", 0.8333, 0.6667, 0.1115], ["Ga", 0.8333, 0.1667, 0.1115], ["N", 0.1667, 0.6667, 0.1253], ["N", 0.3333, 1.0, 0.1253], ["N", 0.1667, 0.1667, 0.1253], ["N", 0.3333, 0.5, 0.1253], ["N", 0.5, 0.8333, 0.1253], ["N", 0.5, 0.3333, 0.1253], ["N", 0.6667, 0.6667, 0.1253], ["N", 0.8333, 1.0, 0.1253], ["N", 0.6667, 0.1667, 0.1253], ["N", 0.8333, 0.5, 0.1253], ["N", 0.0, 0.8333, 0.1253], ["N", 1.0, 0.3333, 0.1253], ["Ga", 0.1667, 0.6667, 0.1673], ["Ga", 0.3333, 1.0, 0.1673], ["Ga", 0.1667, 0.1667, 0.1673], ["Ga", 0.3333, 0.5, 0.1673], ["Ga", 0.5, 0.8333, 0.1673], ["Ga", 0.5, 0.3333, 0.1673], ["Ga", 0.6667, 0.6667, 0.1673], ["Ga", 0.8333, 1.0, 0.1673], ["Ga", 0.6667, 0.1667, 0.1673], ["Ga", 0.8333, 0.5, 0.1673], ["Ga", 0.0, 0.8333, 0.1673], ["Ga", 1.0, 0.3333, 0.1673], ["N", 0.0, 0.5, 0.181], ["N", 0.1667, 0.8333, 0.181], ["N", 0.0, 0.0, 0.181], ["N", 0.1667, 0.3333, 0.181], ["N", 0.3333, 0.6667, 0.181], ["N", 0.3333, 0.1667, 0.181], ["N", 0.5, 0.5, 0.181], ["N", 0.6667, 0.8333, 0.181], ["N", 0.5, 0.0, 0.181], ["N", 0.6667, 0.3333, 0.181], ["N", 0.8333, 0.6667, 0.181], ["N", 0.8333, 0.1667, 0.181], ["Ga", 0.0, 0.5, 0.223], ["Ga", 0.1667, 0.8333, 0.223], ["Ga", 0.0, 0.0, 0.223], ["Ga", 0.1667, 0.3333, 0.223], ["Ga", 0.3333, 0.6667, 0.223], ["Ga", 0.3333, 0.1667, 0.223], ["Ga", 0.5, 0.5, 0.223], ["Ga", 0.6667, 0.8333, 0.223], ["Ga", 0.5, 0.0, 0.223], ["Ga", 0.6667, 0.3333, 0.223], ["Ga", 0.8333, 0.6667, 0.223], ["Ga", 0.8333, 0.1667, 0.223], ["N", 0.1667, 0.6667, 0.2368], ["N", 0.3333, 1.0, 0.2368], ["N", 0.1667, 0.1667, 0.2368], ["N", 0.3333, 0.5, 0.2368], ["N", 0.5, 0.8333, 0.2368], ["N", 0.5, 0.3333, 0.2368], ["N", 0.6667, 0.6667, 0.2368], ["N", 0.8333, 1.0, 0.2368], ["N", 0.6667, 0.1667, 0.2368], ["N", 0.8333, 0.5, 0.2368], ["N", 0.0, 0.8333, 0.2368], ["N", 1.0, 0.3333, 0.2368], ["H", 0.3333, 1.0, 0.2587], ["H", 0.1667, 0.1667, 0.2587], ["H", 0.3333, 0.5, 0.2587], ["H", 0.5, 0.8333, 0.2587], ["H", 0.6667, 0.6667, 0.2587], ["H", 0.6667, 0.1667, 0.2587], ["H", 0.8333, 0.5, 0.2587], ["H", 0.0, 0.8333, 0.2587], ["H", 1.0, 0.3333, 0.2587], ["O", 0.4963, 0.0345, 0.6429], ["O", 0.645, 0.5045, 0.692], ["O", 0.8946, 0.8694, 0.8696], ["O", 0.1578, 0.6583, 0.9043], ["O", 0.7341, 0.2188, 0.7832], ["Sn", 0.3092, 0.5327, 0.7525], ["O", 0.182, 0.9296, 0.8613], ["Sn", 0.8307, 0.3336, 0.9377], ["O", 0.9867, 0.1667, 0.6884], ["O", 0.1621, 0.4971, 0.687], ["O", 0.1457, 0.3612, 0.8563], ["O", 0.5182, 0.3413, 0.9159], ["Sn", 0.7891, 0.4617, 0.8347], ["Sn", 0.5111, 0.1861, 0.8893], ["O", 0.4367, 0.0862, 0.7969], ["O", 0.8464, 0.5117, 0.9162], ["O", 0.3973, 0.2346, 0.8638], ["Sn", 0.934, 0.3338, 0.7748], ["O", 0.793, 0.0726, 0.8529], ["O", 0.318, 0.3357, 0.6896], ["O", 0.8634, 0.192, 0.737], ["O", 0.3435, 0.272, 0.7999], ["Sn", 0.6692, 0.671, 0.6673], ["O", 0.6384, 0.8154, 0.9599], ["O", 0.5778, 0.7425, 0.8635], ["O", 0.1984, 0.6539, 0.7791], ["O", 0.3516, 0.4427, 0.8992], ["O", 0.6883, 0.3546, 0.9617], ["O", 0.8893, 0.8852, 0.805], ["O", 0.161, 0.1623, 0.9124], ["Sn", 0.8426, 0.7609, 0.7714], ["Sn", 0.4879, 0.8392, 0.9429], ["Sn", 0.0984, 0.6868, 0.8115], ["O", 0.1185, 0.3774, 0.7446], ["Sn", 0.0171, 0.9078, 0.8356], ["O", 0.1878, 0.3359, 0.6412], ["O", 0.1653, 0.0186, 0.6886], ["Mg", 0.2729, 0.021, 0.7691], ["O", 0.969, 0.3105, 0.9089], ["O", 0.4945, 0.6645, 0.6883], ["Sn", 0.742, 0.9077, 0.8771], ["O", 0.4388, 0.4614, 0.7444], ["Sn", 0.6619, 0.2007, 0.6662], ["O", 0.8595, 0.1932, 0.9609], ["Sn", 0.1966, 0.3128, 0.8159], ["O", 0.6415, 0.4111, 0.8021], ["Sn", 0.8174, 0.0103, 0.6618], ["O", 0.8007, 0.1602, 0.6411], ["O", 0.4567, 0.8421, 0.9018], ["Sn", 0.8147, 0.2318, 0.8738], ["Sn", 0.1577, 0.1695, 0.6662], ["O", 0.7036, 0.5411, 0.8609], ["Sn", 0.7954, 0.9928, 0.7283], ["O", 0.4499, 0.0215, 0.8598], ["Sn", 0.1145, 0.6908, 0.744], ["O", 0.5151, 0.0101, 0.9617], ["O", 0.499, 0.5305, 0.6418], ["Sn", 0.48, 0.8264, 0.7056], ["O", 0.1499, 0.1276, 0.8384], ["O", 0.5004, 0.482, 0.9607], ["O", 0.0282, 0.8141, 0.913], ["O", 0.3273, 0.843, 0.6867], ["Mg", 0.2358, 0.2576, 0.8742], ["O", 0.8459, 0.6574, 0.9615], ["O", 0.9454, 0.4693, 0.8082], ["O", 0.3072, 0.6487, 0.6423], ["Sn", 0.9966, 0.3406, 0.7087], ["Sn", 0.58, 0.2472, 0.7736], ["O", 0.8063, 0.8716, 0.6921], ["Sn", 0.0249, 0.6655, 0.9377], ["O", 0.1719, 0.8871, 0.7393], ["O", 0.1613, 0.838, 0.9612], ["O", 0.8144, 0.0197, 0.9123], ["O", 0.9249, 0.9427, 0.7462], ["O", 0.3358, 0.0167, 0.9111], ["Sn", 0.1687, 0.9941, 0.9339], ["O", 0.6713, 0.8361, 0.6415], ["O", 0.6575, 0.3802, 0.7384], ["Sn", 0.9853, 0.1529, 0.9338], ["O", 0.6721, 0.2729, 0.8551], ["Sn", 0.3303, 0.5025, 0.6654], ["O", 0.9902, 0.0358, 0.6405], ["O", 0.3104, 0.6864, 0.7301], ["O", 0.9971, 0.4976, 0.9607], ["O", 0.6672, 0.3428, 0.6409], ["Sn", 0.5025, 0.4839, 0.7993], ["Mg", 0.0147, 0.8756, 0.7146], ["Sn", 0.3345, 0.0858, 0.8328], ["O", 0.2203, 0.6895, 0.8482], ["O", 0.4898, 0.1773, 0.6897], ["O", 0.313, 0.1641, 0.9594], ["O", 0.1852, 0.8394, 0.6426], ["Sn", 0.4748, 0.3375, 0.7163], ["O", 0.3229, 0.6803, 0.9609], ["Sn", 0.13, 0.5164, 0.8736], ["O", 0.6854, 0.1996, 0.9085], ["Sn", 0.34, 0.3364, 0.9358], ["O", 0.5999, 0.8725, 0.7397], ["O", 0.8527, 0.6927, 0.7302], ["Sn", 0.3271, 0.0116, 0.6674], ["Sn", 0.677, 0.5139, 0.9381], ["O", 0.9974, 0.526, 0.6414], ["O", 0.6783, 0.6446, 0.9086], ["O", 0.425, 0.4694, 0.8396], ["Sn", 0.2983, 0.8536, 0.8816], ["O", 0.1663, 0.3188, 0.9575], ["O", 0.8257, 0.6888, 0.6443], ["Sn", 0.5363, 0.5531, 0.8752], ["O", 0.6672, 0.0216, 0.6894], ["O", 0.9569, 0.4762, 0.7399], ["Mg", 0.8617, 0.6903, 0.8849], ["O", 0.2979, 0.1447, 0.6408], ["O", 0.9524, 0.6809, 0.8394], ["Sn", 0.1478, 0.662, 0.6653], ["O", 0.0169, 0.2481, 0.7982], ["O", 0.0321, 0.6639, 0.6999], ["O", 0.325, 0.5043, 0.7938], ["O", 0.9777, 0.6894, 0.7774], ["O", 0.9295, 0.4372, 0.8646], ["O", 0.8265, 0.3486, 0.6915], ["O", 0.4099, 0.186, 0.7471], ["Sn", 0.817, 0.5127, 0.7127], ["O", 0.6422, 0.6602, 0.7821], ["O", 0.0134, 0.0118, 0.9584], ["O", 0.1755, 0.9141, 0.807]]}, "structure_after_r2scan": {"lattice_angstrom": [[9.567, 5.524, 0.0], [-9.567, 5.524, 0.0], [0.0, 0.0, 46.578]], "sites_fractional": [["Ga", 0.9971, 0.5036, 0.6032], ["Ga", 0.1661, 0.8341, 0.6027], ["Ga", 0.9977, 0.0015, 0.6013], ["Ga", 0.1656, 0.3335, 0.6014], ["Ga", 0.3291, 0.6661, 0.6025], ["Ga", 0.3306, 0.1666, 0.6016], ["Ga", 0.4991, 0.5017, 0.602], ["Ga", 0.6641, 0.8316, 0.6016], ["Ga", 0.4988, 0.0045, 0.603], ["Ga", 0.6665, 0.336, 0.6028], ["Ga", 0.8308, 0.6664, 0.6052], ["Ga", 0.829, 0.1692, 0.6012], ["N", 0.1658, 0.6687, 0.5883], ["N", 0.3317, 0.0005, 0.5885], ["N", 0.1645, 0.1671, 0.5878], ["N", 0.3319, 0.5014, 0.5885], ["N", 0.4972, 0.8349, 0.5899], ["N", 0.497, 0.3343, 0.5891], ["N", 0.6659, 0.6669, 0.5885], ["N", 0.83, 0.0011, 0.5884], ["N", 0.6636, 0.1679, 0.5879], ["N", 0.8316, 0.5035, 0.5887], ["N", 0.9985, 0.8339, 0.5899], ["N", 0.9986, 0.3351, 0.5894], ["Ga", 0.1664, 0.6669, 0.5468], ["Ga", 0.3331, 0.9997, 0.5468], ["Ga", 0.1666, 0.1668, 0.5463], ["Ga", 0.3335, 0.5005, 0.5466], ["Ga", 0.4994, 0.8338, 0.5472], ["Ga", 0.5, 0.3336, 0.547], ["Ga", 0.6674, 0.6665, 0.5469], ["Ga", 0.8329, 0.0002, 0.5465], ["Ga", 0.6659, 0.1669, 0.5465], ["Ga", 0.8332, 0.501, 0.5472], ["Ga", 0.9994, 0.8325, 0.5474], ["Ga", 0.9999, 0.3341, 0.547], ["N", 0.0, 0.5, 0.5329], ["N", 0.1667, 0.8333, 0.5329], ["N", 0.0, 0.0, 0.5329], ["N", 0.1667, 0.3333, 0.5329], ["N", 0.3333, 0.6667, 0.5329], ["N", 0.3333, 0.1667, 0.5329], ["N", 0.5, 0.5, 0.5329], ["N", 0.6667, 0.8333, 0.5329], ["N", 0.5, 0.0, 0.5329], ["N", 0.6667, 0.3333, 0.5329], ["N", 0.8333, 0.6667, 0.5329], ["N", 0.8333, 0.1667, 0.5329], ["Ga", 0.0, 0.5, 0.4909], ["Ga", 0.1667, 0.8333, 0.4909], ["Ga", 0.0, 0.0, 0.4909], ["Ga", 0.1667, 0.3333, 0.4909], ["Ga", 0.3333, 0.6667, 0.4909], ["Ga", 0.3333, 0.1667, 0.4909], ["Ga", 0.5, 0.5, 0.4909], ["Ga", 0.6667, 0.8333, 0.4909], ["Ga", 0.5, 0.0, 0.4909], ["Ga", 0.6667, 0.3333, 0.4909], ["Ga", 0.8333, 0.6667, 0.4909], ["Ga", 0.8333, 0.1667, 0.4909], ["N", 0.1667, 0.6667, 0.4771], ["N", 0.3333, 1.0, 0.4771], ["N", 0.1667, 0.1667, 0.4771], ["N", 0.3333, 0.5, 0.4771], ["N", 0.5, 0.8333, 0.4771], ["N", 0.5, 0.3333, 0.4771], ["N", 0.6667, 0.6667, 0.4771], ["N", 0.8333, 1.0, 0.4771], ["N", 0.6667, 0.1667, 0.4771], ["N", 0.8333, 0.5, 0.4771], ["N", 0.0, 0.8333, 0.4771], ["N", 1.0, 0.3333, 0.4771], ["Ga", 0.1667, 0.6667, 0.4351], ["Ga", 0.3333, 1.0, 0.4351], ["Ga", 0.1667, 0.1667, 0.4351], ["Ga", 0.3333, 0.5, 0.4351], ["Ga", 0.5, 0.8333, 0.4351], ["Ga", 0.5, 0.3333, 0.4351], ["Ga", 0.6667, 0.6667, 0.4351], ["Ga", 0.8333, 1.0, 0.4351], ["Ga", 0.6667, 0.1667, 0.4351], ["Ga", 0.8333, 0.5, 0.4351], ["Ga", 0.0, 0.8333, 0.4351], ["Ga", 1.0, 0.3333, 0.4351], ["N", 0.0, 0.5, 0.4214], ["N", 0.1667, 0.8333, 0.4214], ["N", 0.0, 0.0, 0.4214], ["N", 0.1667, 0.3333, 0.4214], ["N", 0.3333, 0.6667, 0.4214], ["N", 0.3333, 0.1667, 0.4214], ["N", 0.5, 0.5, 0.4214], ["N", 0.6667, 0.8333, 0.4214], ["N", 0.5, 0.0, 0.4214], ["N", 0.6667, 0.3333, 0.4214], ["N", 0.8333, 0.6667, 0.4214], ["N", 0.8333, 0.1667, 0.4214], ["Ga", 0.0, 0.5, 0.3793], ["Ga", 0.1667, 0.8333, 0.3793], ["Ga", 0.0, 0.0, 0.3793], ["Ga", 0.1667, 0.3333, 0.3793], ["Ga", 0.3333, 0.6667, 0.3793], ["Ga", 0.3333, 0.1667, 0.3793], ["Ga", 0.5, 0.5, 0.3793], ["Ga", 0.6667, 0.8333, 0.3793], ["Ga", 0.5, 0.0, 0.3793], ["Ga", 0.6667, 0.3333, 0.3793], ["Ga", 0.8333, 0.6667, 0.3793], ["Ga", 0.8333, 0.1667, 0.3793], ["N", 0.1667, 0.6667, 0.3656], ["N", 0.3333, 1.0, 0.3656], ["N", 0.1667, 0.1667, 0.3656], ["N", 0.3333, 0.5, 0.3656], ["N", 0.5, 0.8333, 0.3656], ["N", 0.5, 0.3333, 0.3656], ["N", 0.6667, 0.6667, 0.3656], ["N", 0.8333, 1.0, 0.3656], ["N", 0.6667, 0.1667, 0.3656], ["N", 0.8333, 0.5, 0.3656], ["N", 0.0, 0.8333, 0.3656], ["N", 1.0, 0.3333, 0.3656], ["H", 0.3333, 1.0, 0.3437], ["H", 0.1667, 0.1667, 0.3437], ["H", 0.3333, 0.5, 0.3437], ["H", 0.5, 0.8333, 0.3437], ["H", 0.6667, 0.6667, 0.3437], ["H", 0.6667, 0.1667, 0.3437], ["H", 0.8333, 0.5, 0.3437], ["H", 0.0, 0.8333, 0.3437], ["H", 1.0, 0.3333, 0.3437], ["Ga", 0.0022, 0.498, 0.0018], ["Ga", 0.1709, 0.8331, 0.0016], ["Ga", 0.0023, 0.9983, 0.9984], ["Ga", 0.169, 0.3312, 0.9981], ["Ga", 0.3345, 0.6665, 0.9994], ["Ga", 0.3339, 0.1636, 0.9997], ["Ga", 0.5021, 0.4988, 0.0005], ["Ga", 0.665, 0.8306, 0.998], ["Ga", 0.5033, 0.9991, 0.9999], ["Ga", 0.6705, 0.3321, 0.0014], ["Ga", 0.8374, 0.6656, 0.0007], ["Ga", 0.8361, 0.164, 0.0004], ["N", 0.1675, 0.6652, 0.0143], ["N", 0.3364, 0.0006, 0.0139], ["N", 0.1674, 0.1652, 0.0132], ["N", 0.3339, 0.4972, 0.0127], ["N", 0.5013, 0.8315, 0.0144], ["N", 0.5012, 0.3302, 0.0135], ["N", 0.6691, 0.6655, 0.013], ["N", 0.8353, 0.9968, 0.0125], ["N", 0.6714, 0.1663, 0.0139], ["N", 0.8362, 0.4989, 0.015], ["N", 0.0025, 0.8343, 0.0136], ["N", 0.0044, 0.3315, 0.0135], ["Ga", 0.1672, 0.6667, 0.056], ["Ga", 0.3342, 0.0006, 0.0557], ["Ga", 0.1665, 0.1666, 0.0552], ["Ga", 0.3329, 0.4995, 0.0551], ["Ga", 0.5003, 0.8331, 0.0555], ["Ga", 0.4998, 0.3327, 0.0556], ["Ga", 0.667, 0.6671, 0.0553], ["Ga", 0.8334, 0.999, 0.055], ["Ga", 0.6672, 0.1663, 0.0558], ["Ga", 0.8337, 0.5001, 0.0563], ["Ga", 0.0001, 0.834, 0.0556], ["Ga", 0.0011, 0.333, 0.0556], ["N", 0.0, 0.5, 0.0695], ["N", 0.1667, 0.8333, 0.0695], ["N", 0.0, 0.0, 0.0695], ["N", 0.1667, 0.3333, 0.0695], ["N", 0.3333, 0.6667, 0.0695], ["N", 0.3333, 0.1667, 0.0695], ["N", 0.5, 0.5, 0.0695], ["N", 0.6667, 0.8333, 0.0695], ["N", 0.5, 0.0, 0.0695], ["N", 0.6667, 0.3333, 0.0695], ["N", 0.8333, 0.6667, 0.0695], ["N", 0.8333, 0.1667, 0.0695], ["Ga", 0.0, 0.5, 0.1115], ["Ga", 0.1667, 0.8333, 0.1115], ["Ga", 0.0, 0.0, 0.1115], ["Ga", 0.1667, 0.3333, 0.1115], ["Ga", 0.3333, 0.6667, 0.1115], ["Ga", 0.3333, 0.1667, 0.1115], ["Ga", 0.5, 0.5, 0.1115], ["Ga", 0.6667, 0.8333, 0.1115], ["Ga", 0.5, 0.0, 0.1115], ["Ga", 0.6667, 0.3333, 0.1115], ["Ga", 0.8333, 0.6667, 0.1115], ["Ga", 0.8333, 0.1667, 0.1115], ["N", 0.1667, 0.6667, 0.1253], ["N", 0.3333, 1.0, 0.1253], ["N", 0.1667, 0.1667, 0.1253], ["N", 0.3333, 0.5, 0.1253], ["N", 0.5, 0.8333, 0.1253], ["N", 0.5, 0.3333, 0.1253], ["N", 0.6667, 0.6667, 0.1253], ["N", 0.8333, 1.0, 0.1253], ["N", 0.6667, 0.1667, 0.1253], ["N", 0.8333, 0.5, 0.1253], ["N", 0.0, 0.8333, 0.1253], ["N", 1.0, 0.3333, 0.1253], ["Ga", 0.1667, 0.6667, 0.1673], ["Ga", 0.3333, 1.0, 0.1673], ["Ga", 0.1667, 0.1667, 0.1673], ["Ga", 0.3333, 0.5, 0.1673], ["Ga", 0.5, 0.8333, 0.1673], ["Ga", 0.5, 0.3333, 0.1673], ["Ga", 0.6667, 0.6667, 0.1673], ["Ga", 0.8333, 1.0, 0.1673], ["Ga", 0.6667, 0.1667, 0.1673], ["Ga", 0.8333, 0.5, 0.1673], ["Ga", 0.0, 0.8333, 0.1673], ["Ga", 1.0, 0.3333, 0.1673], ["N", 0.0, 0.5, 0.181], ["N", 0.1667, 0.8333, 0.181], ["N", 0.0, 0.0, 0.181], ["N", 0.1667, 0.3333, 0.181], ["N", 0.3333, 0.6667, 0.181], ["N", 0.3333, 0.1667, 0.181], ["N", 0.5, 0.5, 0.181], ["N", 0.6667, 0.8333, 0.181], ["N", 0.5, 0.0, 0.181], ["N", 0.6667, 0.3333, 0.181], ["N", 0.8333, 0.6667, 0.181], ["N", 0.8333, 0.1667, 0.181], ["Ga", 0.0, 0.5, 0.223], ["Ga", 0.1667, 0.8333, 0.223], ["Ga", 0.0, 0.0, 0.223], ["Ga", 0.1667, 0.3333, 0.223], ["Ga", 0.3333, 0.6667, 0.223], ["Ga", 0.3333, 0.1667, 0.223], ["Ga", 0.5, 0.5, 0.223], ["Ga", 0.6667, 0.8333, 0.223], ["Ga", 0.5, 0.0, 0.223], ["Ga", 0.6667, 0.3333, 0.223], ["Ga", 0.8333, 0.6667, 0.223], ["Ga", 0.8333, 0.1667, 0.223], ["N", 0.1667, 0.6667, 0.2368], ["N", 0.3333, 1.0, 0.2368], ["N", 0.1667, 0.1667, 0.2368], ["N", 0.3333, 0.5, 0.2368], ["N", 0.5, 0.8333, 0.2368], ["N", 0.5, 0.3333, 0.2368], ["N", 0.6667, 0.6667, 0.2368], ["N", 0.8333, 1.0, 0.2368], ["N", 0.6667, 0.1667, 0.2368], ["N", 0.8333, 0.5, 0.2368], ["N", 0.0, 0.8333, 0.2368], ["N", 1.0, 0.3333, 0.2368], ["H", 0.3333, 1.0, 0.2587], ["H", 0.1667, 0.1667, 0.2587], ["H", 0.3333, 0.5, 0.2587], ["H", 0.5, 0.8333, 0.2587], ["H", 0.6667, 0.6667, 0.2587], ["H", 0.6667, 0.1667, 0.2587], ["H", 0.8333, 0.5, 0.2587], ["H", 0.0, 0.8333, 0.2587], ["H", 1.0, 0.3333, 0.2587], ["O", 0.4964, 0.0306, 0.6428], ["O", 0.647, 0.5008, 0.6924], ["O", 0.9001, 0.8571, 0.8691], ["O", 0.1599, 0.6458, 0.905], ["O", 0.7328, 0.2074, 0.7823], ["Sn", 0.3068, 0.5273, 0.7545], ["O", 0.1869, 0.9129, 0.8622], ["Sn", 0.8396, 0.3294, 0.9379], ["O", 0.9902, 0.1633, 0.6881], ["O", 0.1616, 0.4896, 0.687], ["O", 0.1478, 0.3438, 0.8565], ["O", 0.5226, 0.3293, 0.9158], ["Sn", 0.791, 0.4423, 0.8357], ["Sn", 0.5175, 0.1713, 0.89], ["O", 0.4396, 0.0784, 0.7971], ["O", 0.8533, 0.5042, 0.9163], ["O", 0.4025, 0.2155, 0.864], ["Sn", 0.9334, 0.3188, 0.7746], ["O", 0.7865, 0.06, 0.8488], ["O", 0.3204, 0.3305, 0.6896], ["O", 0.8661, 0.1806, 0.737], ["O", 0.3442, 0.2644, 0.7979], ["Sn", 0.6699, 0.6656, 0.6671], ["O", 0.6508, 0.8238, 0.9592], ["O", 0.5836, 0.7289, 0.8629], ["O", 0.1988, 0.6362, 0.7788], ["O", 0.357, 0.4325, 0.8991], ["O", 0.694, 0.3465, 0.9617], ["O", 0.8983, 0.8728, 0.8056], ["O", 0.1693, 0.1544, 0.9121], ["Sn", 0.8463, 0.7482, 0.772], ["Sn", 0.4912, 0.8344, 0.9431], ["Sn", 0.1005, 0.6669, 0.8121], ["O", 0.1194, 0.3691, 0.7451], ["Sn", 0.026, 0.8909, 0.8357], ["O", 0.1918, 0.3314, 0.6412], ["O", 0.167, 0.0133, 0.689], ["Mg", 0.2746, 0.0137, 0.7696], ["O", 0.9878, 0.3171, 0.9098], ["O", 0.4961, 0.6613, 0.688], ["Sn", 0.7492, 0.8996, 0.8728], ["O", 0.4363, 0.4563, 0.7443], ["Sn", 0.6618, 0.1946, 0.6662], ["O", 0.8649, 0.1848, 0.9602], ["Sn", 0.1951, 0.2946, 0.8156], ["O", 0.6432, 0.3991, 0.8032], ["Sn", 0.819, 0.0063, 0.6621], ["O", 0.8006, 0.1549, 0.6413], ["O", 0.4622, 0.8284, 0.9019], ["Sn", 0.8199, 0.2098, 0.8751], ["Sn", 0.1595, 0.1643, 0.6663], ["O", 0.7093, 0.527, 0.8614], ["Sn", 0.7965, 0.9809, 0.7289], ["O", 0.4551, 0.0022, 0.8604], ["Sn", 0.115, 0.6803, 0.7441], ["O", 0.5135, 0.0041, 0.9614], ["O", 0.4998, 0.527, 0.6418], ["Sn", 0.4814, 0.8211, 0.7058], ["O", 0.158, 0.1116, 0.8377], ["O", 0.5054, 0.4753, 0.9605], ["O", 0.0333, 0.8062, 0.913], ["O", 0.3291, 0.8382, 0.6871], ["Mg", 0.2461, 0.2473, 0.8734], ["O", 0.8488, 0.649, 0.9614], ["O", 0.9453, 0.453, 0.8082], ["O", 0.307, 0.6429, 0.6425], ["Sn", 0.9976, 0.3337, 0.7089], ["Sn", 0.5813, 0.2409, 0.7737], ["O", 0.8085, 0.8669, 0.6925], ["Sn", 0.0303, 0.6591, 0.9382], ["O", 0.1739, 0.8776, 0.7401], ["O", 0.1639, 0.8322, 0.9616], ["O", 0.8399, 0.0446, 0.9045], ["O", 0.9257, 0.9318, 0.7471], ["O", 0.3405, 0.0022, 0.9115], ["Sn", 0.1745, 0.9862, 0.9338], ["O", 0.6756, 0.8325, 0.6416], ["O", 0.6584, 0.3761, 0.7388], ["Sn", 0.997, 0.1526, 0.9333], ["O", 0.6751, 0.2541, 0.8564], ["Sn", 0.3311, 0.4973, 0.6656], ["O", 0.9914, 0.0318, 0.6407], ["O", 0.3117, 0.6791, 0.7302], ["O", 0.0025, 0.4925, 0.9613], ["O", 0.6684, 0.3378, 0.6411], ["Sn", 0.5026, 0.4719, 0.7999], ["Mg", 0.0191, 0.869, 0.7151], ["Sn", 0.341, 0.0643, 0.8339], ["O", 0.2204, 0.6676, 0.8492], ["O", 0.4907, 0.1731, 0.6898], ["O", 0.317, 0.1562, 0.9594], ["O", 0.1867, 0.8344, 0.6427], ["Sn", 0.4752, 0.333, 0.7167], ["O", 0.3285, 0.6735, 0.9607], ["Sn", 0.1298, 0.4953, 0.8757], ["O", 0.6938, 0.1909, 0.9096], ["Sn", 0.346, 0.3279, 0.9356], ["O", 0.6002, 0.8654, 0.74], ["O", 0.8573, 0.6842, 0.7308], ["Sn", 0.3284, 0.0063, 0.6675], ["Sn", 0.6813, 0.5029, 0.9381], ["O", 0.998, 0.5208, 0.6415], ["O", 0.6836, 0.6331, 0.9087], ["O", 0.43, 0.452, 0.8406], ["Sn", 0.301, 0.8354, 0.8821], ["O", 0.1734, 0.3141, 0.9572], ["O", 0.8258, 0.6826, 0.6442], ["Sn", 0.5427, 0.5404, 0.8755], ["O", 0.6656, 0.0139, 0.6894], ["O", 0.9564, 0.4659, 0.7398], ["Mg", 0.867, 0.678, 0.8851], ["O", 0.2977, 0.1382, 0.6408], ["O", 0.9574, 0.6649, 0.8401], ["Sn", 0.1487, 0.6565, 0.6653], ["O", 0.0156, 0.2319, 0.798], ["O", 0.0337, 0.6568, 0.6999], ["O", 0.3255, 0.4941, 0.7955], ["O", 0.982, 0.6767, 0.778], ["O", 0.9319, 0.4149, 0.8643], ["O", 0.8258, 0.3399, 0.6918], ["O", 0.4119, 0.1772, 0.7468], ["Sn", 0.8177, 0.5044, 0.7127], ["O", 0.6476, 0.6476, 0.7835], ["O", 0.0149, 0.0058, 0.9575], ["O", 0.1836, 0.8943, 0.8077]]}, "definitions": "The barrier for holes is the channel's valence edge less the insulator's, and that for electrons is the insulator's conduction edge less the channel's. By our own rule, the glass's valence edge passes over one filled level for every 20 anions, which in oxides usually puts it 0.2 to 0.7 eV under the highest, and with nitrogen can put it further. Its conduction edge passes over up to as many empty levels that are spread over fewer than ten atoms.", "run_times": ["r²SCAN and HSE06 on the channel's crystal (4 atoms): 11 s on 16 vCPUs (Intel Xeon).", "melt, quench and vibrations of the glass with PET-MAD, 6 runs (113 atoms): 1,860 to 3,031 s each on 4 vCPUs (AMD EPYC).", "r²SCAN relaxation of the glass in the DFT code, 5 runs (113 atoms): 324 to 1,145 s each on 16 vCPUs (Intel Xeon).", "levels of the glass in the DFT code, once with HSE06 and twice with dielectric-dependent PBE0, 5 runs (113 atoms): 511 to 1,048 s each on 16 vCPUs (Intel Xeon).", "r²SCAN relaxation of the glass in the DFT code, with no result: 767 s on 16 vCPUs (Intel Xeon).", "melt and quench of the insulator on the channel with PET-MAD, 10 runs (293 atoms): 598 to 2,781 s each on 16 vCPUs (AMD EPYC, Intel Xeon).", "r²SCAN relaxation of the stack in the DFT code, 10 runs (383 atoms): 411 to 1,651 s each on 16 vCPUs (Intel Xeon)."]}